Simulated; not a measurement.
{"step": "CHOH* → COH* + H*", "face": "Al₃Ta(110)", "about": "Part of a network of reactions for the thermal atomic layer deposition of Al3Ta on itself. The slab was cut from the crystal at rev-vdW-DF2's lattice (a = 3.846, c = 8.550 Å), and is 8.1 Å thick, with its lowest 57% of atoms held and Al outermost. In rev-vdW-DF2 it had the lowest surface energy of 23 endings of 9 low-index faces that aren't polar, each in its smallest cell, at chemical potentials midway between those of the film's equilibria with its two neighbouring solids. In rev-vdW-DF2's tests of this slab with Cl, CO and an adatom, a finer k-mesh than the energies' moved an energy of adsorption by up to 0.01 eV (0.7%), a wider cell (where the site was the same) by 0.01 eV (0.6%), and more held layers by 0.04 eV (2.3%), where the percentages are of those energies' mean size.", "method": "Plane-wave PAW DFT in our DFT code. rev-vdW-DF2 made the structures and vibrations, from starts that learned potentials proposed, and r²SCAN+rVV10, optB88-vdW and RPBE are single points on those structures. optB88-vdW is close kin to rev-vdW-DF2, so their agreement shows little, and RPBE has no dispersion, so it binds large fragments too weakly. A star marks what is adsorbed. Each fragment is alone in its cell on a clean face, where a film that grows is crowded and rough. Energies are electronic, with no zero-point energy unless they say so. The slab is Al66Ta18, with its lowest 48 atoms held, in a cell of 1.40 nm² by 25 Å, with a dipole correction. Its k-mesh is 2×2 shifted for structures and 3×3 for energies, which are extrapolated from a Gaussian smearing of 0.2 eV. Each energy had a search for lower electronic states. rev-vdW-DF2's also tested for a magnet, and the other methods have spin only where it found one. Wavenumbers are with the slab held still, so by the reduced mass the stretch of a bond to one of its atoms is too low, by up to about half where that atom is much the lighter. Reactants and products are each at their lowest found, and apart, from runs that aren't among those timed here. Atoms count as bonded within 1.22 times the sum of their covalent radii plus 0.1 Å, and hollows of different stacking aren't told apart.", "search": "The learned potential PET-MAD began 18 scans and 40 guesses with the bonds half made, and refined the lowest, which it also tried at 24 other places. Another learned potential climbed from 32 copies of the lowest tops. DFT tried 3 of the lowest paths, and a lower one may exist. Moves between sites and conformers are taken to be faster than the step. One calculator jumped between all these structures, which is the likely cause of any warning on its trajectory's energy.", "known_errors": ["Against 15 barriers of small molecules on Ru, Rh, Ir and NiAl, derived from measurements (three are those of functionals that match molecular beams, one of them RPBE), the mean absolute error was 0.41 eV (46% of the mean size) in rev-vdW-DF2, 0.50 (55%) in r²SCAN+rVV10, 0.35 (39%) in optB88-vdW and 0.16 (18%) in RPBE. On average rev-vdW-DF2 put the 7 from the gas 0.56 eV (77%) too low, the 5 splittings on the surface 0.29 eV (31%) too low and the 3 recombinations 0.28 eV (22%) too high. In rev-vdW-DF2, 29 differences between them of over 0.2 eV (0.87 on average) were 58% off, and 86% had the right sign. So rev-vdW-DF2 missed our pass mark (0.2 eV and 25%, with differences under 50% off and 85% right in sign). RPBE met it. Trends between faces are barely tested. No measured case had a halogen, a precursor or a large ligand, or was on Mo or a silicide.", "A random 162 steps were searched again on PET-MAD alone, about three times as hard and from another seed. In rev-vdW-DF2 its top was over 0.1 eV lower (about 14% of a typical barrier) in 24, and that much higher in 11. Only 10 of the lower ones were converged saddles that lead to the products, and those were at most 0.5 eV lower.", "As a test of the program alone, VASP made r²SCAN+rVV10 single points on the same structures for 1099 steps of smaller fragments without spin. Its barriers differed from our DFT code's by a mean 0.004 eV (0.6% of their mean size), and by at most 0.03."], "outcome": "The top is a saddle that was converged on DFT's forces, with a negative curvature along its mode. DFT relaxations from its two sides gave the structures before and after it. Those could stop at 0.05 eV/Å, so either may be a shelf and no true minimum.", "top_above_the_reactants_eV": {"rev-vdW-DF2": 1.08, "r²SCAN+rVV10": 1.19, "optB88-vdW": 1.08, "RPBE": 0.96, "range": "0.23 eV, 21% of their mean size (0.11 eV without RPBE)"}, "reaction_energy_eV": {"rev-vdW-DF2": 0.68, "r²SCAN+rVV10": 0.82, "optB88-vdW": 0.68, "RPBE": 0.63, "range": "0.19 eV, 27% of their mean size (0.14 eV without RPBE)", "signs": "agree"}, "rates": {"about": "By transition-state theory, at kT/h over the highest in free energy of the top and the two sides, with no tunnelling, diffusion or count of equivalent paths. Where two fragments meet, a constant is per site, and is to be multiplied by both coverages. The adsorbate's atoms vibrate harmonically on a rigid slab, with imaginary modes and those under 50 cm⁻¹ raised to that, which understates the entropy of what is loosely bound.", "°C": [200, 300, 400], "forward": {"rev-vdW-DF2_zero_point_change_to_the_top_eV": -0.15, "rev-vdW-DF2_prefactor_over_the_top_at_300_°C_per_s": "4.7e+13", "log10_rate_constant_per_s": {"rev-vdW-DF2": [3.6, 5.5, 6.8], "r²SCAN+rVV10": [2.5, 4.5, 6.0], "optB88-vdW": [3.6, 5.5, 6.8], "RPBE": [4.9, 6.5, 7.7], "range": [2.4, 2.0, 1.7], "range_without_RPBE": [1.1, 1.0, 0.8]}}, "backward": {"rev-vdW-DF2_zero_point_change_to_the_top_eV": 0.0, "rev-vdW-DF2_prefactor_over_the_top_at_300_°C_per_s": "2.2e+13", "log10_rate_constant_per_s": {"rev-vdW-DF2": [9.0, 9.8, 10.4], "r²SCAN+rVV10": [9.4, 10.1, 10.6], "optB88-vdW": [9.0, 9.8, 10.4], "RPBE": [9.7, 10.4, 10.9], "range": [0.7, 0.6, 0.5], "range_without_RPBE": [0.4, 0.3, 0.2]}}}, "in_rev-vdW-DF2": {"apart": {"CHOH*": "C to 2 Al and 1 Ta; O to 1 Al", "COH*": "C to 2 Al and 1 Ta", "H*": "H to 2 Al"}, "along_the_path": {"before": {"eV_against_the_top_on_the_structures_mesh": -0.32, "parting_C1–H2_Å": 1.21, "bonded": "C to 2 Al; H to 1 Ta"}, "top": {"eV_against_the_top_on_the_structures_mesh": 0.0, "parting_C1–H2_Å": 1.98, "bonded": "C to 2 Al; H to 1 Ta"}, "after": {"eV_against_the_top_on_the_structures_mesh": -0.14, "parting_C1–H2_Å": 2.33, "bonded": "C to 2 Al and 1 Ta; H to 2 Al and 1 Ta"}}, "at_the_top": {"bonds_to_the_slab_Å": {"C1–Al(s)": [1.96, 1.96], "H2–Ta(s)": [1.83]}, "own_bonds_Å": {"C1–O3": 1.35, "O3–H4": 0.98}, "bader_charge_e": -1.61, "bader_charges_e": {"C1": -0.73, "H2": -0.36, "O3": -1.07, "H4": 0.54}, "work_function_eV": {"clean": 4.01, "with_it": 3.92}, "d_band_centre_of_the_bonded_atoms_when_clean_eV": 0.47, "largest_move_of_a_slab_atom_Å": 0.2, "wavenumbers_cm-1": "384i 64 163 224 302 393 542 595 1134 1274 1635 3523", "structure_Å": "C1 0.00 0.00 1.31; H2 -0.14 -1.85 0.60; O3 0.07 -0.45 2.58; H4 -0.82 -0.63 2.94; Al(s) -1.49 0.44 0.11; Al(s) 1.50 0.44 0.13; Ta(s) 0.00 -1.78 -1.22"}}, "run_times": ["a search for a fragment's poses with the learned potential PET-MAD (88 atoms): 144 s on 16 vCPUs (Intel Xeon).", "a search for a step's saddles with the learned potential PET-MAD (88 atoms): 338 s on 16 vCPUs (Intel Xeon).", "rev-vdW-DF2 search for a saddle and its ends in our DFT code, with the learned potential PET-MAD choosing the steps, 2 runs (88 atoms): 591 to 635 s each on 16 vCPUs (AMD EPYC, Intel Xeon).", "rev-vdW-DF2 relaxation of a slab in our DFT code (84 atoms): 35 s on 16 vCPUs (AMD EPYC).", "rev-vdW-DF2 single point on a slab in our DFT code, with a search for lower electronic states, 3 runs (84 to 88 atoms): 18 to 240 s each on 16 vCPUs (AMD EPYC).", "r²SCAN+rVV10 single point on a slab in our DFT code, with a search for lower electronic states, 2 runs (84 to 88 atoms): 126 to 137 s each on 16 vCPUs (AMD EPYC).", "optB88-vdW single point on a slab in our DFT code, with a search for lower electronic states, 2 runs (84 to 88 atoms): 29 to 66 s each on 16 vCPUs (AMD EPYC).", "RPBE single point on a slab in our DFT code, with a search for lower electronic states, 2 runs (84 to 88 atoms): 28 to 41 s each on 16 vCPUs (AMD EPYC).", "searches for saddles and their ends with a learned potential, and not DFT (88 atoms): 7 s on one shared H100.", "rev-vdW-DF2 force constants of an adsorbate by finite differences in our DFT code (88 atoms): 312 s on 16 vCPUs (AMD EPYC)."]}